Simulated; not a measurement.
{"formula": "N2S3Cl2", "space_group": "P2_1", "property": "electric field gradients and quadrupole couplings", "method": {"name": "r²SCAN+rVV10", "program": "dft", "known_error": "In our tests on 74 crystals, 83 quadrupole couplings of various elements lay typically 10% from the measured ones, and within 25% four times in five, though small ones can be far off."}, "notes": ["The gradients are for atoms at rest. Vzz is the tensor's principal value of largest size. A coupling is the size of eQVzz/h, for the isotope's tabulated quadrupole moment Q (Stone, IAEA, INDC(NDS)-0833, 2021). A site's number counts its element's sites in the structure's order."], "caution": "Some of these results are doubtful; see the notes after them.", "values": {"sites": {"N1": {"Vzz_1e21_V_per_m2": 6.67, "asymmetry": 0.5, "isotope": "14N", "quadrupole_coupling_size_MHz": 3.3, "highest_NQR_line_MHz": 2.89}, "N2": {"Vzz_1e21_V_per_m2": -6.28, "asymmetry": 0.58, "isotope": "14N", "quadrupole_coupling_size_MHz": 3.1, "highest_NQR_line_MHz": 2.78}, "S1": {"Vzz_1e21_V_per_m2": 21.7, "asymmetry": 0.92, "isotope": "33S", "quadrupole_coupling_size_MHz": 36.3, "highest_NQR_line_MHz": 20.6}, "S2": {"Vzz_1e21_V_per_m2": -16.8, "asymmetry": 0.14, "isotope": "33S", "quadrupole_coupling_size_MHz": 28.2, "highest_NQR_line_MHz": 14.1}, "S3": {"Vzz_1e21_V_per_m2": 17.5, "asymmetry": 0.72, "isotope": "33S", "quadrupole_coupling_size_MHz": 29.3, "highest_NQR_line_MHz": 15.9}, "Cl1": {"Vzz_1e21_V_per_m2": 4.55, "asymmetry": 0.44, "Vzz_axis": "at 16° to its shortest bond (to S)", "isotope": "35Cl", "quadrupole_coupling_size_MHz": 9.0, "highest_NQR_line_MHz": 4.64}, "Cl2": {"Vzz_1e21_V_per_m2": 26.0, "asymmetry": 0.07, "Vzz_axis": "towards a neighbouring S", "isotope": "35Cl", "quadrupole_coupling_size_MHz": 51.3, "highest_NQR_line_MHz": 25.7}}}, "structure": {"cell": {"a": 5.421, "b": 8.609, "c": 6.47, "beta": 103.62}, "sites": [["N", "2a", 0.2399, 0, 0.4788], ["N", "2a", 0.256, 0.2921, 0.4563], ["S", "2a", 0.1155, 0.2619, 0.2108], ["S", "2a", 0.1492, 0.0129, 0.2306], ["S", "2a", 0.3187, 0.1571, 0.6187], ["Cl", "2a", 0.1048, 0.6345, 0.2137], ["Cl", "2a", 0.492, 0.9763, 0.0951]], "relaxed_in": "r²SCAN+rVV10", "starting_structure": "a calculated one from the Materials Project"}, "ground_state": {"method": "r²SCAN+rVV10", "program": "dft", "energy_above_hull_meV_per_atom": 297, "magnetic_order": "none"}, "notes_on_the_results": {"notes": ["By Löwdin's projections, Cl1's p orbital along the axis of Vzz holds 1.79 electrons, and the two across it 1.89 each on average; Cl2's p orbital along the axis of Vzz holds 1.45 electrons, and the two across it 1.94 each on average. These counts move charge from anions to cations, so they compare only between sites with like neighbours, and to about 0.03 electron. In our tests such counts followed large changes of a gradient, but not always those of about 10%.", "Where the asymmetry is near 1, Vzz's sign and axis say little.", "The remaining notes are on the crystal's structure and ground state.", "In our tests on crystals of molecules, so narrow a gap in r²SCAN+rVV10 was typically 25 to 40% narrower than HSE06's, which may itself be too narrow."]}, "run_times": {"this_property": ["r²SCAN+rVV10 single point with electric field gradients (14 atoms, 120 k-points): 17 s on 16 vCPUs (Intel Xeon).", "r²SCAN+rVV10 single point (14 atoms, 120 k-points): 13 s on 16 vCPUs (Intel Xeon).", "Together these used 8.0 vCPU-minutes."]}}